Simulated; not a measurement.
{"formula": "BaFeAl4", "space_group": "Pmma", "property": "plasma frequency and Fermi velocity", "method": {"name": "r²SCAN", "program": "The DFT code and BoltzTraP2 26.3.1", "known_error": "In our tests on 28 metals, its plasma frequencies missed the measured ones by 13% in the median and were mostly too high, most of all in the magnets Fe and FeSn, at 1.7 and 2.6 times the measured."}, "notes": ["BoltzTraP2 interpolated the bands from 1296 irreducible k-points. The sums over the Fermi surface are at 300 K, without spin–orbit coupling. The plasma frequency is Drude's, unscreened. All electrons are taken to have one mean free path λ, which isn't calculated. Correlations that make electrons heavier are left out.", "These are the figures of the magnetic order that is given, and can change much with that order.", "The remaining notes are on the crystal's structure and ground state.", "r²SCAN puts the magnetic metals Cr, Fe and Co too low in energy beside many of their compounds, so one that has been made can seem unstable, most of all where that element is among its competing phases.", "r²SCAN can give a metal moments that are too large, or that the real one lacks, and can choose the wrong order."], "structure": {"cell": {"a": 7.934, "b": 4.026, "c": 7.947}, "sites": [["Ba", "2e", 0.25, 0, 0.4032], ["Fe", "2e", 0.25, 0, 0.8413], ["Al", "2a", 0, 0, 0], ["Al", "2f", 0.25, 0.5, 0.0531], ["Al", "4j", 0.0742, 0.5, 0.7584]], "relaxed_in": "r²SCAN", "starting_structure": "a calculated one from the Alexandria database"}, "values": {"plasma_frequency_eV": 2.29, "rms_fermi_velocity_1e5_m_per_s": 2.72, "resistivity_times_mean_free_path_1e-16_ohm_m2": 28.1, "lowest_plasma_frequency_eV": 1.41, "highest_plasma_frequency_eV": 2.66, "resistivity_times_mean_free_path_along_best_axis_1e-16_ohm_m2": 20.7, "resistivity_times_mean_free_path_along_worst_axis_1e-16_ohm_m2": 64.3}, "ground_state": {"method": "r²SCAN", "program": "dft", "energy_above_hull_meV_per_atom": 59, "magnetic_order": "antiferromagnetic"}, "notes_on_the_results": {"notes": ["The plasma frequency is 2.66 eV along b, 2.57 along a and 1.41 along c, with a root mean square of 2.29. On their own k-mesh, these sums have 0.57 states per eV and atom at the Fermi level.", "The resistivity times λ is 20.7 × 10⁻¹⁶ Ω m² along b, 23.3 along a and 64.3 along c, with a harmonic mean of 28.1."]}, "run_times": {"this_property": ["r²SCAN single point with band energies, 11 runs (24 atoms, 200 k-points, spin-polarised): from 34 s (bands at 200 k-points) to 75 s (bands at 320 k-points) on 16 vCPUs, summing to 10 min.", "BoltzTraP2, band interpolation and Boltzmann transport, 5 runs (24 atoms, 16 bands): from 4 s (36 irreducible k-points) to 11 s (1,296 irreducible k-points) on 4 vCPUs (AMD EPYC), summing to 27 s.", "Together these used 2.7 vCPU-hours."]}}